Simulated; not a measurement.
{"formula": "Y3AlTiS7", "space_group": "P6_3", "property": "band gap and magnetic moments under pressure", "method": {"name": "r²SCAN, from cells of slightly less and more volume with the shape and atoms relaxed, at 0 K", "program": "dft", "known_error": "In our tests of r²SCAN on nine mostly stiff crystals without moments, the gap's dE/d ln V was on average 1.0 eV from the measured one and its dE/dP 7 meV per GPa, though a soft crystal's error per GPa can be many times that, and those tests say nothing of a magnet's slopes."}, "notes": ["The remaining notes are on the crystal's structure and ground state.", "r²SCAN can choose the wrong magnetic order, or give one to a crystal that really has none."], "caution": "Some of these results are doubtful; see the notes after them.", "structure": {"cell": {"a": 9.618, "c": 6.227}, "sites": [["Y", "6c", 0.1538, 0.3801, 0], ["Al", "2b", "1/3", "2/3", 0.4262], ["Ti", "2a", 0, 0, 0.3411], ["S", "2b", "1/3", "2/3", 0.7862], ["S", "6c", 0.092, 0.5712, 0.2715], ["S", "6c", 0.1036, 0.2378, 0.5945]], "relaxed_in": "r²SCAN", "starting_structure": "a guess, made by putting other elements into another crystal's structure, and relaxing or resizing it with learned potentials"}, "values": {"gap_slope_with_pressure_meV_per_GPa": -10.1, "gap_slope_with_log_volume_eV": 0.65, "least_direct_gap_slope_with_log_volume_eV": 0.61, "log_moment_slope_with_log_volume": 0.06, "hydrostatic_bulk_modulus_GPa": 64.9}, "ground_state": {"method": "r²SCAN", "program": "dft", "energy_above_hull_meV_per_atom": 29, "band_gap_eV": 0.21, "magnetic_order": "antiferromagnetic", "kind_of_order_is_decided_in_this_method": false}, "notes_on_the_results": {"notes": ["With 1% less and more volume (steps of 0.01 in ln V), and the shape and atoms relaxed, in the same magnetic order, the pressure changes by +0.67 and −0.63 GPa, which is a bulk modulus of 64.9 GPa. Each 1% of volume changes a by 0.37% and c by 0.26%.", "The r²SCAN gap changes by −6 meV when squeezed and by +7 meV when stretched, so dE/d ln V is 0.65 eV and dE/dP is −10.1 meV per GPa.", "The least direct gap changes by −6 meV when squeezed and by +6 meV when stretched, so its dE/d ln V is 0.61 eV and its dE/dP is −9.3 meV per GPa.", "The integral of the spin density's size, which is 0.17 μB per atom, changes by −0.06% when squeezed and by +0.05% when stretched, so d ln m/d ln V is 0.06.", "A slope of under 1 eV in the volume is within the method's error, so even its sign is unsure.", "The remaining notes are on the crystal's structure and ground state.", "The magnetic order is undecided, since the lowest states are too close to rank with confidence.", "A distortion to a lower symmetry strains the crystal by up to 0.5% and shifts atoms by up to 0.04 Å, which is averaged out in the structure that is given.", "Calculated moments can open a gap as narrow as this crystal's in one that is really a metal, as r²SCAN's do in TaSe₂, though a real gap may also be wider."]}, "run_times": {"this_property": ["r²SCAN relaxation in a fixed cell, 9 runs (48 atoms, 40 k-points, spin-polarised): from 90 s (3 steps) to 2.7 min (5 steps) on 16 vCPUs (AMD EPYC), summing to 19 min.", "r²SCAN single point with band energies, 3 runs (48 atoms, 40 k-points, bands at 80 k-points, spin-polarised): 3.2 to 3.5 min each on 16 vCPUs (AMD EPYC), summing to 10 min.", "Together these used 7.6 vCPU-hours."]}}